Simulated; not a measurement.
{"formula": "Zr3NiPd3As4", "space_group": "Pm", "property": "relaxed structure and formation energy", "method": {"name": "r²SCAN", "program": "dft", "known_error": "On compounds other than oxides and halides in our tests, it missed measured formation enthalpies by 0.06 eV per atom and volumes by 1.6% on average. Its competing phases and elements may have used any of our builds. Put on one zero, their energies agreed within 0.13 meV per atom in nine of ten, but about one magnetic run in fifty ended in another state."}, "notes": ["A learned potential took the relaxation's first steps, and DFT finished it. No distortion of lower symmetry was looked for, except any that an order of spins or orbitals brings, so the crystal may be unstable against one.", "The hull is built from a list of measured and predicted phases of these elements, in the same method. Most of those were relaxed by a learned potential and then loosely by DFT, which in a few left the potential's cell as it was.", "In our tests the cohesive energies of 22 transition metals missed by 0.4 eV per atom on average, and a compound carries its elements' errors in proportion.", "The states at the Fermi level are averaged over about 0.1 eV.", "A label such as Zr1 counts that element's sites, in the structure's order.", "Our list of phases has no other structure of this formula, so none was compared."], "values": {"formation_energy_eV_per_atom": -0.902, "energy_above_hull_meV_per_atom": 24, "cohesive_energy_eV_per_atom": 5.04, "band_gap_eV": 0.0, "states_at_fermi_level_per_eV_per_atom": 0.12, "unenhanced_sommerfeld_coefficient_mJ_per_K2_per_mol_of_atoms": 0.29, "density_g_per_cm3": 8.13, "volume_Å3_per_atom": 17.66, "magnetic_order": "none", "dimensions_of_bonding": 3, "is_polar": true, "nearest_neighbours_Å": {"Ni–As": 2.37, "Pd–As": 2.48, "Zr–As": 2.68}, "neighbours": {"Zr1": "5 As (1 at 2.68, 2 at 2.70 and 2 at 2.88 Å), 1 Ni at 2.95 Å, 5 Pd (2 at 2.97, 2 at 3.06 and 1 at 3.22 Å) and 2 Zr at 3.45 and 3.48 Å", "Zr2": "5 As (2 at 2.78, 1 at 2.81 and 2 at 2.85 Å), 5 Pd (1 at 2.93, 2 at 3.02 and 2 at 3.05 Å), 1 Ni at 3.09 Å and 4 Zr (3 at 3.45 and 1 at 3.48 Å)", "Zr3": "5 As (1 at 2.73, 2 at 2.79 and 2 at 2.85 Å), 4 Pd (3 at 2.91 and 1 at 3.17 Å), 2 Ni at 3.06 Å and 2 Zr at 3.45 Å [1 more As at 3.78 Å]", "Ni": "4 As (1 at 2.37, 2 at 2.39 and 1 at 2.60 Å), 2 Pd at 2.83 Å and 4 Zr (1 at 2.95, 2 at 3.06 and 1 at 3.09 Å) [NiAs₄ tetrahedron, angles 87 to 117°]", "Pd1": "4 As (1 at 2.51, 2 at 2.54 and 1 at 2.76 Å), 2 Pd at 2.82 Å and 4 Zr (2 at 2.91, 1 at 2.93 and 1 at 3.22 Å) [PdAs₄ tetrahedron, uneven bonds, angles 98 to 117°]", "Pd2": "4 As (2 at 2.48 and 2 at 2.56 Å), 2 Ni at 2.83 Å and 5 Zr (2 at 3.05, 2 at 3.06 and 1 at 3.17 Å) [PdAs₄ tetrahedron, angles 95 to 118°]", "Pd3": "4 As (1 at 2.55, 2 at 2.64 and 1 at 2.72 Å), 2 Pd at 2.82 Å and 5 Zr (1 at 2.91, 2 at 2.97 and 2 at 3.02 Å) [PdAs₄ tetrahedron, angles 95 to 118°]", "As1": "3 Pd (2 at 2.48 and 1 at 2.51 Å), 1 Ni at 2.60 Å and 3 Zr (2 at 2.79 and 1 at 2.81 Å)", "As2": "1 Ni at 2.37 Å, 3 Pd (2 at 2.64 and 1 at 2.76 Å) and 3 Zr (1 at 2.68 and 2 at 2.85 Å)", "As3": "4 Pd (2 at 2.54, 1 at 2.56 and 1 at 2.72 Å) and 4 Zr (2 at 2.70 and 2 at 2.85 Å)", "As4": "2 Ni at 2.39 Å, 2 Pd at 2.55 and 2.56 Å and 5 Zr (1 at 2.73, 2 at 2.78 and 2 at 2.88 Å)"}, "shortest_distances_of_other_pairs_Å": {"Ni–Ni": 3.9}, "lowest_mixture_of_other_formulas": [{"formula": "Zr3Pd4As4", "space_group": "Pm", "share_of_atoms": 0.727, "formation_energy_eV_per_atom": -0.934, "structure_is_from": "OQMD"}, {"formula": "Zr2Ni3As3", "space_group": "Pnma", "share_of_atoms": 0.22, "formation_energy_eV_per_atom": -0.861, "structure_is_from": "OQMD"}, {"formula": "Zr2NiAs2", "space_group": "P6_3/mmc", "share_of_atoms": 0.041, "formation_energy_eV_per_atom": -1.142, "structure_is_from": "the Materials Project"}, {"formula": "ZrPd3", "space_group": "P6_3/mmc", "share_of_atoms": 0.011, "formation_energy_eV_per_atom": -0.847, "structure_is_from": "the Materials Project"}], "energy_above_that_mixture_meV_per_atom": 24}, "structure": {"cell": {"a": 6.575, "b": 3.902, "c": 7.57, "beta": 90.18}, "sites": [["Zr", "1a", 0, 0, 0], ["Zr", "1a", 0.4978, 0, 0.1448], ["Zr", "1b", 0.5661, 0.5, 0.5165], ["Ni", "1a", 0.8851, 0, 0.3759], ["Pd", "1a", 0.4082, 0, 0.766], ["Pd", "1b", 0.1734, 0.5, 0.2727], ["Pd", "1b", 0.6846, 0.5, 0.8876], ["As", "1a", 0.2696, 0, 0.4574], ["As", "1a", 0.817, 0, 0.6831], ["As", "1b", 0.2775, 0.5, 0.9474], ["As", "1b", 0.7897, 0.5, 0.2126]], "relaxed_in": "r²SCAN", "before_relaxation": {"source": "a calculated one from the Open Quantum Materials Database", "space_group": "Pm", "cell": {"a": 6.591, "b": 3.928, "c": 7.639, "beta": 90.19}, "sites": [["Zr", "1a", 0, 0, 0], ["Zr", "1a", 0.497, 0, 0.1422], ["Zr", "1b", 0.5667, 0.5, 0.5129], ["Ni", "1a", 0.8863, 0, 0.3754], ["Pd", "1a", 0.4058, 0, 0.7629], ["Pd", "1b", 0.1756, 0.5, 0.2691], ["Pd", "1b", 0.6831, 0.5, 0.884], ["As", "1a", 0.269, 0, 0.4556], ["As", "1a", 0.8182, 0, 0.683], ["As", "1b", 0.2778, 0.5, 0.9434], ["As", "1b", 0.7892, 0.5, 0.2086]]}}, "notes_on_the_results": {"notes": ["Through its 5 As, Zr1 shares edges with 4 Zr, 1 Ni and 5 Pd, and corners with 8 Zr (Zr–As–Zr 131 to 139°), 3 Ni and 5 Pd. Through its 5 As, Zr2 shares edges with 6 Zr, 1 Ni and 5 Pd, and corners with 4 Zr (Zr–As–Zr 135 to 139°), 3 Ni and 5 Pd. Through its 5 As, Zr3 shares edges with 4 Zr, 2 Ni and 4 Pd, and corners with 4 Zr (Zr–As–Zr 131 to 137°), 2 Ni and 6 Pd. Through its 4 As, Ni shares edges with 4 Zr and 2 Pd, and corners with 8 Zr, 2 Ni (Ni–As–Ni 109°) and 6 Pd. Through its 4 As, Pd1 shares edges with 4 Zr and 2 Pd, and corners with 6 Zr, 2 Ni and 6 Pd (Pd–As–Pd 101 to 128°). Through its 4 As, Pd2 shares edges with 5 Zr and 2 Ni, and corners with 5 Zr and 8 Pd (Pd–As–Pd 104 to 128°). Through its 4 As, Pd3 shares edges with 5 Zr and 2 Pd, and corners with 5 Zr, 4 Ni and 4 Pd (Pd–As–Pd 95 to 116°).", "The formation energy is relative to ω-Zr (lower in r²SCAN than its usual form), ferromagnetic fcc Ni, fcc Pd (ferromagnetic in r²SCAN, unlike the real metal; the moments lower that metal by about 10 meV per Pd atom) and black As (not its usual form).", "No lower state came from starting with parallel or opposed spins.", "It has no gap, as the valence and conduction bands overlap, by at least 0.33 eV."]}, "run_times": {"relaxation_and_ground_state": ["The learned potential PET-OMat, first guess at the structure, which DFT may not use (11 atoms): 13 s on 4 vCPUs (Intel Xeon).", "r²SCAN single point, 5 runs (11 atoms): from 24 s (168 k-points, light settings) to 43 s (192 k-points, light settings) on 4 vCPUs (Intel Xeon), summing to 2.8 min.", "r²SCAN single point, 8 runs: from 14 s (11 atoms, 168 k-points, spin-polarised, light settings) to 61 s (22 atoms, 84 k-points, spin-polarised, light settings) on 16 vCPUs (Intel Xeon), summing to 4.7 min.", "r²SCAN relaxation (11 atoms, 200 k-points, 6 steps): 35 s on 16 vCPUs (Intel Xeon).", "r²SCAN single point with band energies, 4 runs (11 atoms, 216 k-points): from 24 s (bands at 45 k-points) to 96 s (bands at 1,081 k-points) on 16 vCPUs (Intel Xeon), summing to 3.1 min.", "Together these used 2.5 vCPU-hours."]}}